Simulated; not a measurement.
{"formula": "SrW2O6", "space_group": "C2/m", "property": "Raman spectrum", "method": {"name": "harmonic modes at Γ, from force constants by displacements in r²SCAN+U", "program": "The DFT code, with our own scripts for the modes and their symmetries", "known_error": "In our tests on 11 magnets with a gap, ten of them with a U, half of 62 measured Raman lines were met within 1.2%, and nine in ten within 3.8%."}, "notes": ["Only a few kinds of bond are examined in naming a mode's motion, so it may also stretch others.", "Scattering by magnons is left out.", "The values leave out spin–orbit coupling.", "The remaining notes are on the crystal's structure and ground state.", "The gap in r²SCAN+U may be too narrow, but a U on Mo or W can also open a gap in a crystal that is really a metal.", "The magnetic orders were compared without spin–orbit coupling, which is strong on W, and can change which is lowest.", "r²SCAN+U can choose the wrong magnetic order, or give one to a crystal that really has none.", "A U can give moments to a compound with one d electron that really has none, as it does the metal SrVO₃, and VO₂, whose ions really pair."], "caution": "The crystal's structure or ground state is in some doubt; see the notes after the results.", "values": {"lines_allowed_by_symmetry": 12, "strongest_line_cm-1": null, "strongest_line_percent_of_area": null, "strongest_line_efficiency_1e-9_per_cm_per_sr": null, "total_efficiency_1e-9_per_cm_per_sr": null, "lines": [{"frequency_cm-1": 88, "symmetry": "Bg", "kinetic_energy_and_motion": "W 96%"}, {"frequency_cm-1": 185, "symmetry": "Ag", "kinetic_energy_and_motion": "O 100%"}, {"frequency_cm-1": 194, "symmetry": "Bg", "kinetic_energy_and_motion": "O 58%, W 42%"}, {"frequency_cm-1": 246, "symmetry": "Ag", "kinetic_energy_and_motion": "W 90%"}, {"frequency_cm-1": 267, "symmetry": "Bg", "kinetic_energy_and_motion": "W 54%, O 46%"}, {"frequency_cm-1": 304, "symmetry": "Ag", "kinetic_energy_and_motion": "O 93%"}, {"frequency_cm-1": 475, "symmetry": "Bg", "kinetic_energy_and_motion": "O 99%; stretches W–O"}, {"frequency_cm-1": 523, "symmetry": "Ag", "kinetic_energy_and_motion": "O 100%; stretches W–O"}, {"frequency_cm-1": 539, "symmetry": "Bg", "kinetic_energy_and_motion": "O 100%; stretches W–O"}, {"frequency_cm-1": 645, "symmetry": "Bg", "kinetic_energy_and_motion": "O 95%; stretches W–O"}, {"frequency_cm-1": 652, "symmetry": "Ag", "kinetic_energy_and_motion": "O 97%; stretches W–O"}, {"frequency_cm-1": 737, "symmetry": "Ag", "kinetic_energy_and_motion": "O 100%; stretches W–O"}], "optical_modes_by_where_symmetry_allows_them": {"Raman": "6Ag + 6Bg", "infrared": "5Au + 7Bu"}}, "structure": {"cell": {"a": 5.118, "b": 9.613, "c": 5.268, "beta": 92.09}, "sites": [["Sr", "2a", 0, 0, 0], ["W", "4h", 0, 0.3416, 0.5], ["O", "4i", 0.3828, 0, 0.7075], ["O", "8j", 0.191, 0.1863, 0.2993]], "relaxed_in": "r²SCAN+U (U = 3 eV on W)", "starting_structure": "a calculated one from the Alexandria database"}, "ground_state": {"method": "r²SCAN+U", "program": "dft", "energy_above_hull_meV_per_atom": 80, "magnetic_order": "ferromagnetic", "kind_of_order_is_decided_in_this_method": false}, "notes_on_the_results": {"notes": ["The lines' areas aren't calculated. The DFT code gives a magnet's only in a GGA, and in PBEsol without a U this one has no gap, or almost none.", "A separate calculation of its harmonic spectrum, by frozen waves, found no imaginary mode at its own wavevectors.", "The remaining notes are on the crystal's structure and ground state.", "Started from a learned potential's guess instead, DFT relaxes the crystal into another form, with space group C2/m and 14.03 Å³ per atom, which is 4 meV per atom lower.", "The magnetic order is undecided, since the lowest states are too close to rank with confidence.", "The gap depends on the order: in r²SCAN+U and on the same k-points, another state, with opposed spins and no net moment, has a gap that is 0.14 eV wider.", "A U works against bonds between atoms of Mo or W, and favours moments in their place. In this crystal, atoms of Mo or W have moments, and their polyhedra share edges or faces. Not all such neighbours really bond. But if these do, their moments, their couplings and the gap may be false, and a form with shorter bonds may be more stable. An oxide may also seem much more stable than it is: of 36 with such moments, the U lowered the energy above the hull in 28, and by over 100 meV per atom in 11."]}, "run_times": {"this_property": ["r²SCAN+U finite-difference Γ-point phonons with their ground state (9 atoms, 120 k-points, spin-polarised): 4.2 min on 16 vCPUs (AMD EPYC).", "PBEsol single point (9 atoms, 81 k-points, spin-polarised): 9 s on 4 vCPUs (AMD EPYC).", "Together these used 68 vCPU-minutes."]}}